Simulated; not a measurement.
{"formula": "La3Pt4Zn4", "space_group": "Immm", "property": "shifts of the vibrations at Γ with pressure", "method": {"name": "harmonic modes at Γ, from force constants by perturbation theory in r²SCAN, in cells with 2% less and more volume, with the shape and atoms relaxed", "program": "The DFT code, with our own scripts for the modes and their slopes", "known_error": "In our only test on a metal, Sb, the slope was nearly twice the measured one, while in 14 insulators without moments, half of 62 measured slopes, all under 10 cm⁻¹ per GPa, were met within 0.4."}, "notes": ["A Grüneisen parameter is −d ln ν/d ln V, and a slope is that times the frequency over the bulk modulus, both at zero pressure and 0 K.", "In our tests, two codes' Grüneisen parameters differed by up to 0.15 for lines above 170 cm⁻¹, and mostly by up to 0.4 for those from 90 to 150, and none under 90 was compared. For a line near 90 cm⁻¹ that pressure softens fast, they were −5.9 and −4.4.", "In our tests on 20 non-magnetic metals in r²SCAN, 1.5 times the k-points along each axis changed the highest line's Grüneisen parameter by 3% or less in 18, and by 10 and 14% in the other two.", "The k-points can move a metal's low modes far: in our tests a denser mesh raised one by half in one metal, and made a large imaginary one real in another.", "The values leave out spin–orbit coupling."], "caution": "Some of these results are doubtful; see the notes after them.", "values": {"highest_mode_slope_cm-1_per_GPa": 3.3, "highest_mode_gruneisen_parameter": 1.75, "least_gruneisen_parameter_of_modes_from_50_cm-1": 0.7, "modes": [{"frequency_cm-1": 55, "symmetry": "B3g", "allowed_in": "Raman", "gruneisen_parameter": 2.5, "slope_cm-1_per_GPa": 1.4, "kinetic_energy_and_motion": "Zn 36%, La 34%, Pt 31%"}, {"frequency_cm-1": 57, "symmetry": "B2g", "allowed_in": "Raman", "gruneisen_parameter": 0.9, "slope_cm-1_per_GPa": 0.5, "kinetic_energy_and_motion": "Pt 44%, Zn 30%, La 26%"}, {"frequency_cm-1": 62, "symmetry": "B2u", "allowed_in": "infrared", "gruneisen_parameter": 0.7, "slope_cm-1_per_GPa": 0.4, "kinetic_energy_and_motion": "Pt 83%"}, {"frequency_cm-1": 62, "symmetry": "Ag", "allowed_in": "Raman", "gruneisen_parameter": 2.7, "slope_cm-1_per_GPa": 1.7, "kinetic_energy_and_motion": "Pt 87%"}, {"frequency_cm-1": 65, "symmetry": "B3u", "allowed_in": "infrared", "gruneisen_parameter": 1.3, "slope_cm-1_per_GPa": 0.8, "kinetic_energy_and_motion": "Pt 48%, La 45%"}, {"frequency_cm-1": 68, "symmetry": "B3g", "allowed_in": "Raman", "gruneisen_parameter": 3.0, "slope_cm-1_per_GPa": 2.0, "kinetic_energy_and_motion": "Pt 60%, La 25%, Zn 15%"}, {"frequency_cm-1": 69, "symmetry": "B1g", "allowed_in": "Raman", "gruneisen_parameter": 2.1, "slope_cm-1_per_GPa": 1.4, "kinetic_energy_and_motion": "Pt 100%"}, {"frequency_cm-1": 79, "symmetry": "B1u", "allowed_in": "infrared", "gruneisen_parameter": 2.7, "slope_cm-1_per_GPa": 2.1, "kinetic_energy_and_motion": "La 81%, Zn 15%"}, {"frequency_cm-1": 82, "symmetry": "B3u", "allowed_in": "infrared", "gruneisen_parameter": 2.5, "slope_cm-1_per_GPa": 2.0, "kinetic_energy_and_motion": "La 54%, Pt 43%"}, {"frequency_cm-1": 88, "symmetry": "Ag", "allowed_in": "Raman", "gruneisen_parameter": 1.2, "slope_cm-1_per_GPa": 1.0, "kinetic_energy_and_motion": "Pt 77%, Zn 21%"}, {"frequency_cm-1": 90, "symmetry": "B2u", "allowed_in": "infrared", "gruneisen_parameter": 2.7, "slope_cm-1_per_GPa": 2.4, "kinetic_energy_and_motion": "La 56%, Pt 41%"}, {"frequency_cm-1": 94, "symmetry": "B1u", "allowed_in": "infrared", "gruneisen_parameter": 1.5, "slope_cm-1_per_GPa": 1.4, "kinetic_energy_and_motion": "Pt 75%"}, {"frequency_cm-1": 95, "symmetry": "B2g", "allowed_in": "Raman", "gruneisen_parameter": 2.1, "slope_cm-1_per_GPa": 2.0, "kinetic_energy_and_motion": "La 66%, Pt 33%"}, {"frequency_cm-1": 97, "symmetry": "B3g", "allowed_in": "Raman", "gruneisen_parameter": 2.5, "slope_cm-1_per_GPa": 2.5, "kinetic_energy_and_motion": "Pt 90%"}, {"frequency_cm-1": 100, "symmetry": "B1u", "allowed_in": "infrared", "gruneisen_parameter": 2.4, "slope_cm-1_per_GPa": 2.3, "kinetic_energy_and_motion": "La 55%, Pt 43%"}, {"frequency_cm-1": 106, "symmetry": "B3u", "allowed_in": "infrared", "gruneisen_parameter": 2.6, "slope_cm-1_per_GPa": 2.8, "kinetic_energy_and_motion": "La 68%, Pt 31%"}, {"frequency_cm-1": 106, "symmetry": "B2u", "allowed_in": "infrared", "gruneisen_parameter": 2.5, "slope_cm-1_per_GPa": 2.6, "kinetic_energy_and_motion": "Zn 55%, La 43%"}, {"frequency_cm-1": 111, "symmetry": "Ag", "allowed_in": "Raman", "gruneisen_parameter": 2.7, "slope_cm-1_per_GPa": 3.0, "kinetic_energy_and_motion": "Zn 43%, La 30%, Pt 27%"}, {"frequency_cm-1": 124, "symmetry": "B2u", "allowed_in": "infrared", "gruneisen_parameter": 2.7, "slope_cm-1_per_GPa": 3.2, "kinetic_energy_and_motion": "La 48%, Zn 38%"}, {"frequency_cm-1": 127, "symmetry": "B3g", "allowed_in": "Raman", "gruneisen_parameter": 2.2, "slope_cm-1_per_GPa": 2.7, "kinetic_energy_and_motion": "Zn 62%, La 29%"}, {"frequency_cm-1": 130, "symmetry": "B1u", "allowed_in": "infrared", "gruneisen_parameter": 2.6, "slope_cm-1_per_GPa": 3.4, "kinetic_energy_and_motion": "Zn 64%, Pt 21%"}, {"frequency_cm-1": 141, "symmetry": "Ag", "allowed_in": "Raman", "gruneisen_parameter": 2.2, "slope_cm-1_per_GPa": 3.1, "kinetic_energy_and_motion": "La 48%, Zn 44%"}, {"frequency_cm-1": 146, "symmetry": "Au", "allowed_in": "neither Raman nor infrared", "gruneisen_parameter": 2.0, "slope_cm-1_per_GPa": 2.9, "kinetic_energy_and_motion": "Zn 100%"}, {"frequency_cm-1": 149, "symmetry": "B1g", "allowed_in": "Raman", "gruneisen_parameter": 2.1, "slope_cm-1_per_GPa": 3.1, "kinetic_energy_and_motion": "Zn 100%"}, {"frequency_cm-1": 169, "symmetry": "B3u", "allowed_in": "infrared", "gruneisen_parameter": 2.2, "slope_cm-1_per_GPa": 3.8, "kinetic_energy_and_motion": "Zn 71%, Pt 24%"}, {"frequency_cm-1": 174, "symmetry": "B2g", "allowed_in": "Raman", "gruneisen_parameter": 2.41, "slope_cm-1_per_GPa": 4.2, "kinetic_energy_and_motion": "Zn 70%, Pt 23%"}, {"frequency_cm-1": 178, "symmetry": "B3g", "allowed_in": "Raman", "gruneisen_parameter": 1.93, "slope_cm-1_per_GPa": 3.4, "kinetic_energy_and_motion": "Zn 87%"}, {"frequency_cm-1": 180, "symmetry": "B2u", "allowed_in": "infrared", "gruneisen_parameter": 1.9, "slope_cm-1_per_GPa": 3.4, "kinetic_energy_and_motion": "Zn 78%, La 17%"}, {"frequency_cm-1": 184, "symmetry": "Ag", "allowed_in": "Raman", "gruneisen_parameter": 1.72, "slope_cm-1_per_GPa": 3.1, "kinetic_energy_and_motion": "Zn 90%"}, {"frequency_cm-1": 190, "symmetry": "B1u", "allowed_in": "infrared", "gruneisen_parameter": 1.75, "slope_cm-1_per_GPa": 3.3, "kinetic_energy_and_motion": "Zn 89%"}], "bulk_modulus_GPa": 101, "percent_change_of_axes_for_1_percent_of_volume": {"a": 0.2, "b": 0.46, "c": 0.34}}, "structure": {"cell": {"a": 4.139, "b": 7.504, "c": 14.458}, "sites": [["La", "2a", 0, 0, 0], ["La", "4j", 0.5, 0, 0.3727], ["Pt", "4h", 0, 0.2034, 0.5], ["Pt", "4i", 0, 0, 0.2182], ["Zn", "8l", 0, 0.3078, 0.326]], "relaxed_in": "r²SCAN", "starting_structure": "a calculated one from the Materials Project"}, "ground_state": {"method": "r²SCAN", "program": "dft", "energy_above_hull_meV_per_atom": 0, "magnetic_order": "none"}, "notes_on_the_results": {"notes": ["If it's really a metal, free electrons largely hide the infrared lines.", "A separate calculation of its harmonic spectrum, by frozen waves, found no imaginary mode at its own wavevectors."]}, "run_times": {"this_property": ["r²SCAN relaxation in a fixed cell, 6 runs (11 atoms, 432 k-points): from 17 s (2 steps) to 21 s (4 steps) on 16 vCPUs (AMD EPYC), summing to 1.9 min.", "r²SCAN DFPT Γ-point phonons with their ground state, 3 runs (11 atoms, 432 k-points): 36 to 44 min each on 16 vCPUs (AMD EPYC), summing to 1.9 h.", "Together these used 32 vCPU-hours."]}}